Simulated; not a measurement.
{"material": "amorphous SiO₂/largely crystalline HfO₂ with an oxide layer of 75% Ho and 25% Ti", "family": "dipole layers between amorphous silica and largely crystalline hafnia", "design": {"dopant": "Ti", "codopant": "Ho", "share": 75}, "added_cations_1e14_per_cm2": {"Ho": 5.44, "Ti": 1.81}, "method": "Learned potentials made this structure. NEP89 quenched the two films, and PET-MAD relaxed them, and then, with every mass set to 25 u, melted the middle of the stack at 5000 K, held it at 3200 K for 4.5 ps, cooled it to 1400 K in 9 ps and then to 100 K, and relaxed it. r²SCAN in our DFT code at 500 eV (PAW, Γ point, dipole correction) then relaxed it for up to 12 steps, towards 0.12 eV/Å. Atoms tagged 0 stayed where the potentials put them, and those tagged 2 moved as one body. The undoped stacks' and crystalline oxides' values were calculated beforehand in our DFT code, with the same PAW files. A threshold shift is the vacuum step of a blank, which is the same stack with a layer of HfO₂, less this stack's. The learned potential is poor for open 4f shells, so it melted Y in place of Ho, and only the DFT relaxation tells the two apart. There Ho is trivalent, with its 4f electrons held in the core, so their levels are left out of the gap.", "check_against_measurements": "This method missed its check: for six elements, differences between mean shifts were 0.32 V off, where 0.25 was allowed and predicting no change gives 0.44. That supports a large change's direction, and not its size. The other quantities are unchecked. No measured shift was compared for Ho. Measured with Ti alone, in other stacks: about +0.25 V for 1 nm of its oxide (Maeng et al., Applied Physics Letters 96, 082905, 2010).", "limits": "There is no silicon channel, gate metal or fixed charge, and the layer was put at the interface by hand. The potentials have no explicit long-range electrostatics. PET-MAD's energies favour large dipoles more than r²SCAN's do, so it probably exaggerates differences between layers. The slab's free faces can set its gap. The melt's height is fixed by an assumed volume for each oxide, which the added thickness mostly repeats.", "note": "This is one small glass. Its step scatters from glass to glass by 0.6 to 1.2 V, depending on the layer, so only the mean of many is a prediction. A state's shares are as our DFT code divides it among the atoms, and another division would give other shares.", "caution": "Some of these results are doubtful; see the notes after them.", "zero_of_the_shifts": "The blank only adds HfO₂ to HfO₂, which should shift nothing, yet its vacuum step lies 0.26 ± 0.05 V from that of the stack with no layer, for an unknown cause. So the zero of these shifts is unsure by about that much, and those from the blank were mostly more negative than the measured ones. This layer's mean shift is negative from the blank and positive from the stack with no layer, so the calculation doesn't show which way it moves a threshold.", "threshold_shift_of_all_cells_V": {"mean": -0.199, "standard_error": 0.074, "cells": 127, "mean_from_the_stack_with_no_layer": 0.061}, "r2SCAN": {"vacuum_step_hafnia_less_silica_eV": -0.753, "slab_gap_eV": 3.281, "highest_filled_state_shares": {"O": 0.95, "Si": 0.0, "Hf": 0.01, "Ho": 0.03, "Ti": 0.01}, "lowest_empty_state_shares": {"O": 0.21, "Si": 0.0, "Hf": 0.05, "Ho": 0.01, "Ti": 0.73}, "threshold_shift_V": -0.536, "largest_force_left_eV_per_angstrom": 0.084, "dopants": {"Ho": {"effective_coordination_number": 4.94, "oxygen_bond_angstrom": 2.227, "share_of_its_oxygens_on_Si": 0.31, "share_of_its_oxygens_on_Hf": 0.62}, "Ti": {"effective_coordination_number": 4.0, "oxygen_bond_angstrom": 1.852, "share_of_its_oxygens_on_Si": 0.22, "share_of_its_oxygens_on_Hf": 0.67}}, "Si_O_Si_bridges": 43, "oxygens_on_one_Si": 9, "O_O_bonds": 0}, "structure_from_the_learned_potentials": {"cell_angstrom": [10.5, 10.5, 29.0], "elements": "O O O Si O Si Si Si Si O O O Si O O Si O O Si O Si O O Si O Si O Si O Si O O O O O Si O O Si O Si O O O O O O Si O O O O O O O Si O Si Si Si Si O Si O O O O O Si O O O O Hf O Hf Hf O O O O O O O O O Hf Hf O O O Hf O Hf O O O O Hf O Hf O O O Hf O Hf Hf O O O O Hf Hf Hf O Hf Hf O Hf O O O Hf Hf Hf O O O Hf O Hf O O O O O O O O Hf O O O Ho O O O Ho O O Ti Ho O Ti O Ho O O Ho O O O O Ho", "tags": "101001111001011111000011000010001111110101010010000100011110101101010100221221221222211121211122222122112111212212211112111122121221112121111222111111111111111111111", "positions_angstrom": [[3.012, 5.313, 9.927], [8.64, 5.703, 7.553], [2.745, 9.948, 8.927], [5.654, 4.928, 6.743], [6.681, 10.021, 8.853], [6.049, 0.996, 9.181], [6.958, 8.112, 12.844], [4.014, 6.272, 10.758], [1.655, 4.832, 9.24], [6.353, 4.644, 8.19], [8.553, 8.902, 7.435], [9.647, 2.313, 11.685], [1.719, 0.686, 8.534], [7.409, 3.125, 12.955], [5.561, 6.24, 10.285], [6.685, 3.709, 14.39], [4.917, 0.543, 10.294], [0.966, 0.872, 9.978], [2.967, 1.622, 5.965], [2.766, 3.223, 5.654], [8.082, 9.222, 8.932], [2.188, 3.916, 8.023], [7.706, 7.744, 9.559], [0.235, 3.418, 11.631], [8.873, 7.211, 5.406], [7.969, 4.474, 8.4], [9.904, 9.843, 5.394], [2.728, 4.519, 6.608], [6.119, 7.746, 14.13], [0.227, 0.651, 5.935], [0.451, 7.987, 6.776], [4.494, 1.259, 5.472], [5.171, 3.42, 11.652], [9.182, 9.97, 9.852], [8.018, 5.059, 9.961], [2.48, 8.445, 9.369], [0.66, 3.971, 10.185], [2.672, 3.178, 18.365], [8.563, 2.838, 6.012], [4.02, 0.143, 12.812], [8.208, 5.837, 5.982], [6.888, 2.149, 10.094], [2.876, 1.287, 7.559], [6.0, 9.011, 11.815], [8.455, 3.114, 7.626], [5.592, 3.574, 5.878], [8.314, 8.976, 13.197], [9.53, 8.482, 6.222], [0.432, 0.506, 7.551], [6.58, 5.996, 5.935], [1.726, 0.815, 5.273], [0.963, 8.636, 10.034], [4.114, 5.325, 6.869], [0.811, 6.047, 8.562], [7.326, 1.817, 5.597], [0.174, 10.002, 10.525], [5.64, 6.18, 17.622], [5.242, 10.432, 11.792], [4.382, 4.24, 12.872], [1.43, 6.865, 7.31], [6.501, 2.513, 11.669], [1.761, 5.754, 6.159], [7.185, 6.462, 10.409], [0.943, 4.039, 12.856], [8.563, 4.352, 5.326], [3.468, 3.097, 13.573], [5.712, 1.647, 7.71], [3.432, 7.785, 10.515], [5.797, 2.002, 6.14], [0.039, 10.07, 12.137], [2.737, 7.598, 7.94], [9.898, 2.016, 5.631], [8.243, 3.069, 21.914], [9.716, 10.068, 23.298], [0.181, 5.149, 15.805], [9.718, 3.068, 23.298], [1.879, 8.318, 22.195], [6.897, 8.277, 19.994], [0.512, 4.816, 23.666], [2.992, 6.568, 21.911], [4.006, 10.151, 18.1], [5.713, 6.57, 21.717], [8.571, 1.319, 23.727], [3.32, 4.818, 23.725], [8.241, 6.571, 21.914], [0.638, 1.896, 17.574], [2.654, 1.198, 17.943], [8.273, 8.461, 18.436], [0.511, 8.318, 23.669], [7.865, 7.621, 16.667], [5.712, 10.068, 21.717], [4.191, 1.273, 14.473], [4.245, 1.274, 19.922], [0.335, 6.737, 19.61], [0.466, 3.067, 21.71], [5.76, 1.317, 23.674], [2.994, 3.068, 21.91], [8.572, 8.32, 23.727], [4.466, 3.067, 23.301], [7.918, 0.704, 15.382], [7.129, 1.319, 22.202], [3.319, 1.319, 23.724], [6.777, 1.514, 20.056], [8.192, 2.072, 17.508], [7.131, 4.819, 22.201], [7.639, 4.301, 15.47], [5.692, 6.248, 19.58], [0.158, 10.31, 19.572], [0.463, 10.067, 21.711], [7.08, 4.604, 20.014], [0.464, 6.568, 21.712], [8.572, 4.82, 23.726], [5.39, 9.903, 19.581], [7.127, 8.319, 22.204], [1.881, 4.816, 22.195], [9.362, 10.083, 17.93], [2.806, 8.422, 18.295], [8.244, 2.862, 19.339], [9.657, 1.617, 19.913], [4.463, 10.067, 23.301], [1.735, 8.281, 20.105], [10.12, 2.137, 14.802], [1.409, 4.96, 20.091], [6.515, 1.125, 16.694], [1.88, 1.318, 22.194], [9.717, 6.568, 23.298], [1.331, 7.009, 17.871], [5.761, 4.817, 23.671], [3.512, 7.837, 16.507], [4.464, 6.566, 23.301], [5.715, 3.067, 21.716], [9.721, 0.977, 16.431], [9.704, 4.068, 18.685], [4.503, 4.638, 19.593], [3.319, 8.318, 23.723], [4.455, 8.036, 19.489], [0.511, 1.319, 23.666], [1.688, 1.259, 20.006], [7.452, 6.798, 11.975], [1.497, 9.971, 18.023], [0.843, 3.134, 19.415], [2.991, 10.068, 21.911], [8.24, 10.069, 21.914], [5.759, 8.318, 23.676], [8.853, 5.502, 16.777], [3.822, 5.64, 12.257], [5.796, 2.463, 15.077], [6.411, 1.009, 12.362], [5.714, 8.171, 16.131], [2.926, 4.895, 15.713], [6.598, 9.894, 17.922], [5.152, 2.765, 19.815], [1.746, 6.677, 15.7], [5.534, 4.732, 13.906], [10.172, 8.885, 13.629], [5.506, 2.611, 17.917], [4.242, 4.422, 17.292], [0.66, 7.523, 13.962], [9.734, 8.556, 19.923], [1.365, 3.471, 14.978], [5.218, 10.464, 15.581], [9.056, 6.565, 18.698], [2.841, 1.592, 15.891], [10.265, 10.028, 14.974], [8.881, 1.079, 13.376]]}, "structure_after_r2SCAN": {"cell_angstrom": [10.5, 10.5, 29.0], "elements": "O O O Si O Si Si Si Si O O O Si O O Si O O Si O Si O O Si O Si O Si O Si O O O O O Si O O Si O Si O O O O O O Si O O O O O O O Si O Si Si Si Si O Si O O O O O Si O O O O Hf O Hf Hf O O O O O O O O O Hf Hf O O O Hf O Hf O O O O Hf O Hf O O O Hf O Hf Hf O O O O Hf Hf Hf O Hf Hf O Hf O O O Hf Hf Hf O O O Hf O Hf O O O O O O O O Hf O O O Ho O O O Ho O O Ti Ho O Ti O Ho O O Ho O O O O Ho", "tags": "101001111001011111000011000010001111110101010010000100011110101101010100221221221222211121211122222122112111212212211112111122121221112121111222111111111111111111111", "positions_angstrom": [[3.067, 5.366, 9.876], [8.64, 5.703, 7.553], [2.737, 9.944, 8.895], [5.654, 4.928, 6.743], [6.681, 10.021, 8.853], [6.018, 0.965, 9.15], [6.97, 8.206, 12.698], [4.047, 6.331, 10.722], [1.699, 4.863, 9.232], [6.353, 4.644, 8.19], [8.553, 8.902, 7.435], [9.726, 2.403, 11.577], [1.719, 0.686, 8.534], [7.452, 3.038, 12.796], [5.584, 6.31, 10.232], [6.805, 3.709, 14.216], [4.806, 0.545, 10.169], [0.98, 0.867, 9.969], [2.967, 1.622, 5.965], [2.766, 3.223, 5.654], [8.082, 9.222, 8.932], [2.188, 3.916, 8.023], [7.738, 7.734, 9.508], [0.331, 3.481, 11.635], [8.873, 7.211, 5.406], [7.969, 4.474, 8.4], [9.904, 9.843, 5.394], [2.728, 4.519, 6.608], [6.071, 7.806, 13.924], [0.227, 0.651, 5.935], [0.451, 7.987, 6.776], [4.494, 1.259, 5.472], [5.261, 3.626, 11.451], [9.178, 9.982, 9.845], [8.023, 5.056, 9.95], [2.475, 8.451, 9.35], [0.733, 4.023, 10.19], [2.923, 3.251, 18.005], [8.563, 2.838, 6.012], [3.82, -0.066, 12.662], [8.208, 5.837, 5.982], [6.9, 2.03, 10.099], [2.876, 1.287, 7.559], [6.054, 9.127, 11.646], [8.455, 3.114, 7.626], [5.592, 3.574, 5.878], [8.312, 9.068, 13.067], [9.53, 8.482, 6.222], [0.432, 0.506, 7.551], [6.58, 5.996, 5.935], [1.726, 0.815, 5.273], [0.951, 8.627, 9.992], [4.114, 5.325, 6.869], [0.811, 6.047, 8.562], [7.326, 1.817, 5.597], [0.183, 9.998, 10.485], [5.85, 6.216, 17.246], [5.068, 10.406, 11.659], [4.47, 4.314, 12.757], [1.43, 6.865, 7.31], [6.426, 2.535, 11.586], [1.761, 5.754, 6.159], [7.209, 6.472, 10.37], [1.075, 4.092, 12.836], [8.563, 4.352, 5.326], [3.615, 3.072, 13.343], [5.712, 1.647, 7.71], [3.449, 7.839, 10.498], [5.797, 2.002, 6.14], [0.07, 10.082, 12.089], [2.737, 7.598, 7.94], [9.898, 2.016, 5.631], [8.446, 3.139, 21.534], [9.919, 10.138, 22.918], [0.401, 5.114, 15.621], [9.921, 3.138, 22.918], [2.082, 8.388, 21.815], [7.08, 8.338, 19.627], [0.715, 4.886, 23.286], [3.195, 6.638, 21.531], [4.229, 10.181, 17.707], [5.916, 6.64, 21.337], [8.774, 1.39, 23.347], [3.523, 4.888, 23.345], [8.444, 6.642, 21.535], [0.865, 2.084, 17.135], [2.901, 1.251, 17.659], [8.471, 8.518, 18.076], [0.714, 8.389, 23.289], [8.066, 7.676, 16.307], [5.915, 10.139, 21.337], [4.33, 1.229, 14.169], [4.416, 1.304, 19.535], [0.51, 6.79, 19.237], [0.668, 3.138, 21.33], [5.963, 1.388, 23.294], [3.197, 3.139, 21.53], [8.774, 8.391, 23.347], [4.669, 3.137, 22.921], [8.084, 0.844, 15.079], [7.332, 1.39, 21.822], [3.522, 1.389, 23.344], [6.96, 1.576, 19.699], [8.36, 2.117, 17.208], [7.334, 4.889, 21.821], [7.845, 4.294, 15.217], [5.898, 6.29, 19.206], [0.356, 10.353, 19.236], [0.666, 10.137, 21.332], [7.284, 4.695, 19.649], [0.666, 6.639, 21.332], [8.775, 4.891, 23.346], [5.58, 9.928, 19.224], [7.33, 8.39, 21.824], [2.084, 4.887, 21.815], [9.559, 10.152, 17.619], [2.962, 8.489, 17.91], [8.441, 2.929, 19.018], [9.871, 1.682, 19.529], [4.666, 10.138, 22.922], [1.918, 8.354, 19.722], [10.398, 2.027, 14.457], [1.615, 5.036, 19.7], [6.674, 1.174, 16.394], [2.083, 1.389, 21.814], [9.92, 6.639, 22.918], [1.456, 7.114, 17.479], [5.964, 4.888, 23.291], [3.668, 7.832, 16.163], [4.667, 6.637, 22.921], [5.918, 3.138, 21.336], [9.888, 1.055, 16.164], [9.877, 4.148, 18.348], [4.711, 4.7, 19.208], [3.522, 8.388, 23.343], [4.639, 8.072, 19.076], [0.714, 1.389, 23.286], [1.875, 1.345, 19.623], [7.498, 6.854, 11.911], [1.687, 10.08, 17.668], [1.049, 3.223, 19.01], [3.194, 10.139, 21.531], [8.443, 10.14, 21.534], [5.962, 8.388, 23.296], [9.044, 5.564, 16.465], [3.858, 5.728, 12.228], [5.872, 2.535, 14.926], [5.972, 1.148, 12.375], [5.842, 8.247, 15.915], [3.129, 4.904, 15.394], [6.803, 9.929, 17.585], [5.313, 2.82, 19.464], [1.929, 6.648, 15.361], [5.672, 4.767, 13.758], [10.169, 8.831, 13.536], [5.702, 2.663, 17.607], [4.512, 4.452, 16.903], [0.672, 7.451, 13.738], [9.917, 8.602, 19.574], [1.564, 3.405, 14.909], [5.437, 10.478, 15.252], [9.209, 6.616, 18.374], [3.063, 1.593, 15.624], [10.361, 9.944, 14.866], [9.052, 1.073, 13.148]]}, "notes_on_the_results": {"known_limit": "Where our DFT code holds a lanthanide's 4f shell in the core, it uses pslibrary's PAW files with an added f projector. That projector was set by agreement with VASP, so a repeat in VASP isn't wholly independent. "}, "run_times": ["melt and quench of 2 cells with the learned potential PET-MAD, 64 runs (165 atoms): 2,099 to 6,058 s each on 4 vCPUs (AMD EPYC, Intel Xeon).", "r²SCAN relaxation in our DFT code, 128 runs (165 atoms): 140 to 911 s each on 16 vCPUs (AMD EPYC, Intel Xeon).", "HSE06 single point in our DFT code, 4 runs (165 atoms): 481 to 736 s each on 16 vCPUs (AMD EPYC)."]}